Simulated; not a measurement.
{"formula": "Na4LaNp3Se8", "space_group": "R-3m", "property": "relaxed structure and formation energy", "method": {"name": "r²SCAN+rVV10", "program": "dft", "known_error": "On compounds of Pa to Cm in our tests, with or without rVV10, it missed over 50 measured formation enthalpies by 0.07 to 0.08 eV per atom and 147 volumes by 2.2% on average."}, "notes": ["A learned potential took the relaxation's first steps, and DFT finished it. No distortion of lower symmetry was looked for, except any that an order of spins or orbitals brings, so the crystal may be unstable against one.", "The values with spin–orbit coupling rest on a further run, with no atom moved and the spins started along c. All the others leave it out. With Pa to Cm we haven't tested the coupling's effect on the formation energy against measurement, and it can differ much between functionals and between programs.", "The hull is built from a list of measured and predicted phases of these elements, in the same method. Most of those were relaxed by a learned potential and then loosely by DFT, which in a few left the potential's cell as it was.", "In our tests the cohesive energies of Th to Cm missed by up to 1 eV per atom.", "A label such as Na1 counts that element's sites, in the structure's order.", "The formation energy is relative to bcc Na, double hcp La, α-Np and trigonal Se.", "Our list of phases has no other structure of this formula, so none was compared.", "A partly filled 5f shell has several states in r²SCAN, and a calculation can end in one that is up to 0.1 eV per atom above the lowest, with another gap and another ranking of the magnetic orders.", "The moments on neptunium are the spins alone, without the orbital moment, which opposes the spin and is usually as large or larger. The real moments on neptunium, and their order, may be quite different, or they may vanish.", "Neptunium has no stable isotope, so this crystal is radioactive.", "With spin–orbit coupling a gap in r²SCAN+rVV10 is usually too narrow, so it needn't be nearer the real one than the gap without.", "r²SCAN+rVV10 can choose the wrong magnetic order, or give one to a crystal that really has none."], "caution": "Some of these results are doubtful; see the notes after them.", "structure": {"cell": {"a": 8.541, "c": 20.499}, "sites": [["Na", "3a", 0, 0, 0], ["Na", "9e", 0.5, 0, 0], ["La", "3b", 0, 0, 0.5], ["Np", "9d", 0.5, 0, 0.5], ["Se", "6c", 0, 0, 0.2455], ["Se", "18h", 0.1644, 0.8356, 0.0866]], "relaxed_in": "r²SCAN+rVV10", "before_relaxation": {"source": "a calculated one from the Alexandria database", "space_group": "R-3m", "cell": {"a": 8.497, "c": 20.895}, "sites": [["Na", "3a", 0, 0, 0], ["Na", "9e", 0.5, 0, 0], ["La", "3b", 0, 0, 0.5], ["Np", "9d", 0.5, 0, 0.5], ["Se", "6c", 0, 0, 0.2424], ["Se", "18h", 0.1627, 0.8373, 0.0884]]}}, "values": {"formation_energy_eV_per_atom": -1.804, "energy_above_hull_meV_per_atom": 0, "cohesive_energy_eV_per_atom": 4.62, "band_gap_eV": 0.75, "density_g_per_cm3": 6.05, "volume_Å3_per_atom": 26.98, "magnetic_order": "ferromagnetic", "kind_of_order_is_decided_in_this_method": false, "net_moment_μB_per_formula_unit": 12.0, "formation_energy_with_spin_orbit_eV_per_atom": -1.766, "band_gap_with_spin_orbit_eV": 0.51, "dimensions_of_bonding": 3, "is_polar": false, "nearest_neighbours_Å": {"Np–Se": 2.95, "La–Se": 2.99, "Na–Se": 3.01}, "neighbours": {"Na1": "6 Se at 3.01 Å [NaSe₆ octahedron]", "Na2": "6 Se at 3.05 Å [NaSe₆ octahedron]", "La": "6 Se at 2.99 Å [LaSe₆ octahedron]", "Np": "6 Se at 2.95 Å [NpSe₆ octahedron]", "Se1": "3 Np at 2.95 Å and 3 Na at 3.05 Å", "Se2": "2 Np at 2.95 Å, 1 La at 2.99 Å and 3 Na (1 at 3.01 and 2 at 3.05 Å)"}, "lowest_mixture_of_other_formulas": [{"formula": "NaNpSe2", "space_group": "R-3m", "share_of_atoms": 0.75, "formation_energy_eV_per_atom": -1.734, "structure_is_from": "OQMD"}, {"formula": "NaLaSe2", "space_group": "R-3m", "share_of_atoms": 0.25, "formation_energy_eV_per_atom": -2.013, "structure_is_from": "the Materials Project"}], "energy_above_that_mixture_meV_per_atom": -1}, "notes_on_the_results": {"notes": ["Through its 6 Se, Na1 shares edges with 6 Na and 6 Np, and corners with 6 La. Through its 6 Se, Na2 shares edges with 6 Na, 2 La and 4 Np, and corners with 6 Np. Through its 6 Se, La shares edges with 6 Na and 6 Np, and corners with 6 Na. Through its 6 Se, Np shares edges with 6 Na, 2 La and 4 Np, and corners with 6 Na.", "The magnetic order is undecided, since the lowest states are too close to rank with confidence.", "The gap depends on the order: in r²SCAN+rVV10 and on the same k-points, another state, with opposed spins and no net moment, has a gap that is 0.16 eV wider.", "Whether the band gap is direct is left open, since the calculated cell is nearly 4 copies of a smaller one, whose bands it folds together. r²SCAN puts the filled 5f levels of neptunium too high and the empty ones too low, so the real gap may be much wider than r²SCAN's.", "Spin–orbit coupling changes the gap by at most a third, and on average narrows the direct gaps by under a third of the least one, so the bands are taken not to be inverted by it.", "A run with spin–orbit coupling can settle in several states, so it was started both afresh and from the saved density of a run without the coupling. The start from the density gives the values with the coupling, since it ended 167 meV per Np atom below the fresh start, which had a gap of 0.28 eV. These starts can't rule out a still lower state. Each run that read the density was on the DFT code, and its time includes a repeat of the run that saved it."]}, "run_times": {"relaxation_and_ground_state": ["The learned potential PET-OMat, first guess at the structure, which DFT may not use (16 atoms): 7 s on 4 vCPUs (Intel Xeon).", "r²SCAN+rVV10 single point, 2 runs (16 atoms, spin-polarised): 1.8 min (3×3×3 k-mesh) and 2.4 min (50 k-points, light settings) on 4 vCPUs (Intel Xeon).", "r²SCAN+rVV10 single point, 11 runs (spin-polarised): from 35 s (16 atoms, 4×4×4 k-mesh, light settings) to 11 min (64 atoms, 16 k-points, light settings) on 16 vCPUs, summing to 39 min.", "r²SCAN+rVV10 relaxation, with its SCF unconverged (16 atoms, 50 k-points, spin-polarised, 1 step): 5.0 min on 16 vCPUs (Intel Xeon).", "r²SCAN+rVV10 relaxation, 4 runs (spin-polarised): from 89 s (16 atoms, 98 k-points, 4 steps) to 27 min (16 atoms, 50 k-points, 6 steps) on 16 vCPUs, summing to 41 min.", "r²SCAN+rVV10 single point with band energies, 3 runs (16 atoms, spin-polarised): from 2.0 min (3×3×3 k-mesh, bands at 14 k-points) to 5.3 min (98 k-points, bands at 61 k-points) on 16 vCPUs (Intel Xeon), summing to 11 min.", "r²SCAN+rVV10+SOC single point with band energies, 4 runs (16 atoms, 3×3×3 k-mesh): from 10 min (bands at 14 k-points) to 16 min (with a search for the band edges over many further k-points) on 16 vCPUs (Intel Xeon), summing to 55 min.", "Together these used 41 vCPU-hours."]}}